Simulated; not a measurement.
{"formula": "Pt2AuGa4", "space_group": "C2/m", "property": "relaxed structure and formation energy", "method": {"name": "r²SCAN", "program": "dft", "known_error": "On alloys and other crystals with few anions or none in our tests, it missed measured formation enthalpies by 0.05 eV per atom and volumes by 1.5% on average. Its competing phases and elements may have used one too. Put on one zero, their energies agreed within 0.13 meV per atom in nine of ten, but about one magnetic run in fifty ended in another state."}, "notes": ["A learned potential took the relaxation's first steps, and DFT finished it. No distortion of lower symmetry was looked for, except any that an order of spins or orbitals brings, so the crystal may be unstable against one.", "The values with spin–orbit coupling rest on a further run, with no atom moved. All the others leave it out.", "The hull is built from a list of measured and predicted phases of these elements, in the same method. Most of those were relaxed by a learned potential and then loosely by DFT, which in a few left the potential's cell as it was.", "In our tests the cohesive energies of 22 transition metals missed by 0.4 eV per atom on average, and a compound carries its elements' errors in proportion.", "The states at the Fermi level are averaged over about 0.1 eV.", "A label such as Ga1 counts that element's sites, in the structure's order.", "The formation energy is relative to fcc Pt, fcc Au and α-Ga."], "structure": {"cell": {"a": 6.836, "b": 3.919, "c": 9.496, "beta": 103.92}, "sites": [["Pt", "4i", 0.0991, 0, 0.2985], ["Au", "2a", 0, 0, 0], ["Ga", "4i", 0.1931, 0, 0.5816], ["Ga", "4i", 0.385, 0, 0.1605]], "relaxed_in": "r²SCAN", "before_relaxation": {"source": "a calculated one from the Alexandria database", "space_group": "C2/m", "cell": {"a": 7.002, "b": 3.917, "c": 9.598, "beta": 103.9}, "sites": [["Pt", "4i", 0.0976, 0, 0.2982], ["Au", "2a", 0, 0, 0], ["Ga", "4i", 0.1913, 0, 0.5823], ["Ga", "4i", 0.3803, 0, 0.1611]]}}, "values": {"formation_energy_eV_per_atom": -0.528, "energy_above_hull_meV_per_atom": 17, "cohesive_energy_eV_per_atom": 4.26, "band_gap_eV": 0.0, "states_at_fermi_level_per_eV_per_atom": 0.34, "unenhanced_sommerfeld_coefficient_mJ_per_K2_per_mol_of_atoms": 0.81, "density_g_per_cm3": 11.65, "volume_Å3_per_atom": 17.64, "magnetic_order": "none", "formation_energy_with_spin_orbit_eV_per_atom": -0.52, "band_gap_with_spin_orbit_eV": 0.0, "states_at_fermi_level_with_spin_orbit_per_eV_per_atom": 0.33, "dimensions_of_bonding": 3, "is_polar": false, "nearest_neighbours_Å": {"Pt–Ga": 2.53, "Au–Ga": 2.71}, "neighbours": {"Pt": "7 Ga (3 at 2.53, 3 at 2.60 and 1 at 2.61 Å) and 1 Au at 2.75 Å", "Au": "6 Ga at 2.71 Å and 2 Pt at 2.75 Å", "Ga1": "4 Pt (3 at 2.53 and 1 at 2.61 Å) and 3 Ga (1 at 2.72 and 2 at 2.73 Å)", "Ga2": "3 Pt at 2.60 Å and 3 Au at 2.71 Å"}, "shortest_distances_of_other_pairs_Å": {"Pt–Pt": 3.92, "Au–Au": 3.92}, "lowest_mixture_of_other_formulas": [{"formula": "PtAuGa2", "space_group": "Pmc2_1", "share_of_atoms": 0.571, "formation_energy_eV_per_atom": -0.481, "structure_is_by_analogy": true}, {"formula": "PtGa2", "space_group": "Fm-3m", "share_of_atoms": 0.429, "formation_energy_eV_per_atom": -0.63, "structure_is_from": "the Materials Project"}], "energy_above_that_mixture_meV_per_atom": 17}, "notes_on_the_results": {"notes": ["The crystal's structure is within 0.1 Å of space group R-3m.", "No other structure of this formula was found to lie lower.", "No lower state came from starting with parallel spins."]}, "run_times": {"relaxation_and_ground_state": ["The learned potential PET-MAD, first guess at the structure, which DFT may not use (7 atoms): 33 s on 4 vCPUs (Intel Xeon).", "r²SCAN single point, 4 runs (7 atoms): from 10 s (72 k-points, spin-polarised) to 21 s (288 k-points, spin-polarised, light settings) on 4 vCPUs (AMD EPYC), summing to 63 s.", "r²SCAN relaxation, 2 runs (7 atoms): 12 s (300 k-points, 7 steps) and 29 s (784 k-points, 8 steps) on 16 vCPUs (AMD EPYC).", "r²SCAN single point with band energies (7 atoms, 400 k-points, bands at 496 k-points): 13 s on 16 vCPUs (AMD EPYC).", "r²SCAN single point with density of states (7 atoms, 180 k-points, 1,440-point k-mesh for the density of states): 12 s on 16 vCPUs (AMD EPYC).", "r²SCAN+SOC single point with density of states (7 atoms, 180 k-points, 1,440-point k-mesh for the density of states): 40 s on 16 vCPUs (AMD EPYC).", "Together these used 35 vCPU-minutes."]}}